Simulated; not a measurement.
{"formula": "Tl2Ni3F8", "space_group": "C2/m", "property": "orbital make-up of the electronic states", "method": {"name": "r²SCAN+U (U = 2.4 eV on Ni), with Löwdin's projections of the states", "program": "our DFT code", "known_error": "In our tests on eleven compounds of Cr to Ni, VASP's U, which acts on other orbitals than our DFT code's, gave the d states 1 to 9 points more of the valence edge, in one made the lowest empty state another band's, and moved the d states' centre up by up to 0.4 eV and the anion's p down by up to 0.6 in the five where those were compared, while another choice of orbitals often changes a share by 10 to 60% of itself."}, "notes": ["Our DFT code projects the states on free atoms' orbitals, made orthogonal by Löwdin's method, and our own script averages over energy, so counts and shares are approximate.", "A shell's centre is the mean energy of the middle 80% of its filled states, over all its element's atoms, and its marks are the means around their 10% and 90% points. Its count includes its share of the bonds, so a formally empty shell has one too.", "What a shell has below the lowest energy that is counted, as in the 2s bands of N, O and F, is left out, so its count can be short.", "Energies are from the valence-band top, and states are counted down to −12 eV, or −17 for Tl 6s. A shell may have gaps between its marks, so its centre is a mean and needn't be a level. Weight in a distant band can pull a mark far out, and the centre too.", "The U lowers the filled states of the shell that it acts on and raises the empty ones, so these figures depend on its size.", "The shares of the highest filled and the lowest empty state are means over any states that are degenerate with them. Those within 0.3 eV can differ, since a flatter band nearby can outweigh that state.", "The rest of the states lies in shells that aren't named, such as most elements' outer s, or in no orbital, as between the atoms. Most metals' empty p shells aren't projected on, so their neighbours' counts and shares take in part of that weight.", "These states are calculated without spin–orbit coupling, which would split Tl 6p.", "The remaining notes are on the crystal's structure and ground state.", "In our tests on five chlorides and bromides, the gap in r²SCAN with a U was up to 1.5 eV too narrow. We have tested no fluoride, whose gap may be several eV too narrow.", "With spin–orbit coupling a gap in r²SCAN+U is usually too narrow, so it needn't be nearer the real one than the gap without.", "r²SCAN+U can choose the wrong magnetic order, or give one to a crystal that really has none."], "caution": "The crystal's structure or ground state is in some doubt; see the notes after the results.", "structure": {"cell": {"a": 13.456, "b": 6.144, "c": 5.298, "beta": 108.39}, "sites": [["Tl", "4i", 0.2879, 0, 0.83], ["Ni", "2a", 0, 0, 0], ["Ni", "4h", 0, 0.2541, 0.5], ["F", "4i", 0.0815, 0, 0.3988], ["F", "4i", 0.4102, 0, 0.548], ["F", "8j", 0.0823, 0.2269, 0.8843]], "relaxed_in": "r²SCAN+U (U = 2.4 eV on Ni)", "starting_structure": "a calculated one from the Alexandria database"}, "values": {"filled_shells": {"Tl 6s": {"electrons_per_atom": 1.9, "centre_eV": -2.1, "lower_mark_eV": -5.2, "upper_mark_eV": -0.2}, "Tl 6p": {"electrons_per_atom": 0.4, "centre_eV": -3.03, "lower_mark_eV": -5.2, "upper_mark_eV": -0.7}, "Ni 3d": {"electrons_per_atom": 8.1, "centre_eV": -2.12, "lower_mark_eV": -5.2, "upper_mark_eV": -0.7}, "F 2p": {"electrons_per_atom": 5.7, "centre_eV": -3.4, "lower_mark_eV": -5.3, "upper_mark_eV": -1.2}}, "shares_within_0.3_eV_of_the_valence_band_top_percent": {"F 2p": 38, "Tl 6s": 34, "Ni 3d": 25, "Tl 6p": 2, "the rest": 1}, "shares_within_0.3_eV_of_the_conduction_band_bottom_percent": {"Tl 6p": 58, "Ni 3d": 33, "F 2p": 3, "Tl 6s": 1, "the rest": 6}, "shares_of_the_highest_filled_state_percent": {"Ni 3d": 36, "F 2p": 34, "Tl 6s": 26, "Tl 6p": 3, "the rest": 1}, "shares_of_the_lowest_empty_state_percent": {"Tl 6p": 66, "Ni 3d": 26, "F 2p": 3, "the rest": 6}, "other_spins_edge_below_the_valence_band_top_eV": 0.09, "other_spins_edge_above_the_conduction_band_bottom_eV": 0.27, "top_and_bottom_have_opposite_spins": false}, "ground_state": {"method": "r²SCAN+U", "program": "our DFT code", "energy_above_hull_meV_per_atom": 33, "magnetic_order": "ferromagnetic", "kind_of_order_is_decided_in_this_method": false}, "notes_on_the_results": {"notes": ["The remaining notes are on the crystal's structure and ground state.", "The magnetic order is undecided, since the lowest states are too close to rank with confidence.", "The gap depends on the order: in r²SCAN+U and on the same k-points, another state, with opposed spins and no net moment, has a gap that is 0.17 eV wider."]}, "run_times": {"this_property": ["Our DFT code, r²SCAN+U single point with density of states (13 atoms, 5×5×5 k-mesh, 1,100-point k-mesh for the density of states, spin-polarised): 51 s on 16 vCPUs (AMD EPYC)."]}}